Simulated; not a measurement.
{"formula": "Ag3As11", "space_group": "Cm", "property": "relaxed structure and formation energy", "method": {"name": "r²SCAN+rVV10", "program": "dft", "known_error": "On compounds with a large volume per atom in our tests, it missed measured formation enthalpies by 0.06 eV per atom and volumes by 1.7% on average. Its competing phases and elements may have used one too. Put on one zero, their energies agreed within 0.13 meV per atom in nine of ten, but about one magnetic run in fifty ended in another state."}, "notes": ["A learned potential took the relaxation's first steps, and DFT finished it. No distortion of lower symmetry was looked for, except any that an order of spins or orbitals brings, so the crystal may be unstable against one.", "The hull is built from a list of measured and predicted phases of these elements, in the same method. Most of those were relaxed by a learned potential and then loosely by DFT, which in a few left the potential's cell as it was.", "In our tests the cohesive energies of 22 transition metals missed by 0.4 eV per atom on average, and a compound carries its elements' errors in proportion.", "A label such as Ag1 counts that element's sites, in the structure's order.", "The formation energy is relative to fcc Ag and grey As.", "Our list of phases has no other structure of this formula, so none was compared."], "caution": "Some of these results are doubtful; see the notes after them.", "values": {"formation_energy_eV_per_atom": 0.045, "energy_above_hull_meV_per_atom": 45, "cohesive_energy_eV_per_atom": 3.04, "band_gap_eV": 0.46, "gap_is_direct": false, "least_direct_gap_eV": 0.81, "density_g_per_cm3": 5.57, "volume_Å3_per_atom": 24.43, "magnetic_order": "none", "dimensions_of_bonding": 3, "is_polar": true, "nearest_neighbours_Å": {"As–As": 2.43, "Ag–As": 2.57}, "neighbours": {"Ag1": "4 As (1 at 2.59 and 3 at 2.60 Å) [AgAs₄ tetrahedron, angles 98 to 121°]", "Ag2": "4 As (1 at 2.57, 1 at 2.59 and 2 at 2.72 Å) [AgAs₄, with angles of 96, 101 and 152°]", "Ag3": "6 As (4 at 2.60 to 2.72 and 2 at 3.33 Å) [6 more As at 3.95 to 4.07 Å]", "As1, As2 and As3": "2 As at 2.43 Å and 2 Ag at 2.57 to 2.65 Å", "As4, As5 and As6": "3 As at 2.43 to 2.46 Å and 1 Ag at 2.60 to 2.72 Å", "As7": "3 As (1 at 2.44, 1 at 2.46 and 1 at 2.49 Å) and 1 Ag at 3.33 Å"}, "lowest_mixture_of_other_formulas": [{"formula": "As", "share_of_atoms": 0.786}, {"formula": "Ag", "share_of_atoms": 0.214}], "energy_above_that_mixture_meV_per_atom": 45}, "structure": {"cell": {"a": 14.088, "b": 8.021, "c": 6.984, "beta": 119.92}, "sites": [["Ag", "2a", 0, 0, 0], ["Ag", "2a", 0.302, 0, 0.8319], ["Ag", "2a", 0.6154, 0, 0.8458], ["As", "2a", 0.1081, 0, 0.788], ["As", "2a", 0.5123, 0, 0.0685], ["As", "2a", 0.7876, 0, 0.7892], ["As", "4b", 0.0163, 0.2417, 0.5615], ["As", "4b", 0.0729, 0.2441, 0.2815], ["As", "4b", 0.267, 0.2619, 0.5573], ["As", "4b", 0.3279, 0.345, 0.2991]], "relaxed_in": "r²SCAN+rVV10", "before_relaxation": {"source": "a calculated one from the Open Quantum Materials Database", "space_group": "Cm", "cell": {"a": 14.229, "b": 8.145, "c": 7.054, "beta": 119.72}, "sites": [["Ag", "2a", 0, 0, 0], ["Ag", "2a", 0.3014, 0, 0.8295], ["Ag", "2a", 0.6176, 0, 0.8491], ["As", "2a", 0.1073, 0, 0.7845], ["As", "2a", 0.5114, 0, 0.0647], ["As", "2a", 0.7873, 0, 0.7877], ["As", "4b", 0.0159, 0.2425, 0.5613], ["As", "4b", 0.072, 0.2443, 0.2786], ["As", "4b", 0.2663, 0.2616, 0.5557], ["As", "4b", 0.3276, 0.3463, 0.2961]]}}, "notes_on_the_results": {"notes": ["With a gap as narrow as this crystal's, r²SCAN+rVV10 can put the wrong valley lowest, as it does in Ge.", "Through their 4 As, Ag1 and Ag2 each share corners with 2 Ag (Ag–As–Ag 115 to 145°). Through its 6 As, Ag3 shares corners with 2 Ag (Ag–As–Ag 115 to 143°).", "No moments survive from a start with parallel spins.", "The band gap is indirect, from Γ to the zone-boundary point k = (1, 0, −0.5). The least direct gap lies at the zone-boundary point k = (1, 0, −0.5). Here k is in the reciprocal axes of the conventional cell.", "In r²SCAN+rVV10, a gap as narrow as this crystal's is often half the real one, or less."]}, "run_times": {"relaxation_and_ground_state": ["The learned potential PET-MAD, first guess at the structure, which DFT may not use (14 atoms): 18 s on 4 vCPUs (AMD EPYC).", "r²SCAN+rVV10 single point (14 atoms, 30 k-points, spin-polarised): 37 s on 4 vCPUs (AMD EPYC).", "r²SCAN+rVV10 single point, 2 runs (14 atoms): 17 s (135 k-points) and 18 s (128 k-points) on 16 vCPUs (AMD EPYC).", "r²SCAN+rVV10 relaxation (14 atoms, 60 k-points, 8 steps): 27 s on 16 vCPUs (AMD EPYC).", "r²SCAN+rVV10 single point with band energies, 2 runs (14 atoms, 72 k-points): 14 s (bands at 10 k-points) and 34 s (bands at 113 k-points) on 16 vCPUs (AMD EPYC).", "Together these used 33 vCPU-minutes."]}}